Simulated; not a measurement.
{"formula": "K2BeSnS4", "space_group": "I-4", "property": "Mössbauer parameters", "of": {"nucleus": "119Sn"}, "method": {"name": "r²SCAN+rVV10", "program": "dft", "known_error": "In our tests its isomer shifts missed 27 measured ones by 0.12 mm/s on average, and its splittings were typically a quarter off, and too large for tin(II)."}, "notes": ["The parameters are for atoms at rest. Velocities are for the γ ray of 23.87 keV. The splitting has the sign of eQVzz, for the excited level's tabulated quadrupole moment Q of −132 mb (Stone, IAEA, INDC(NDS)-0833, 2021).", "The isomer shift is against CaSnO₃ or SnO₂, from the density at the nucleus by a straight line that is fitted to the measured shifts of 27 sites. How well it ranks similar crystals hasn't been tested.", "Spin–orbit coupling is left out, which can move the gradients at and beside Sn. In our tests it moved some heavy elements' by next to nothing, and Bi's in Bi₂Se₃ by over half.", "The remaining notes are on the crystal's structure and ground state.", "The gap in r²SCAN+rVV10 is typically 20 to 30% too narrow, by our tests."], "structure": {"cell": {"a": 6.884, "c": 8.227}, "sites": [["K", "2a", 0, 0, 0], ["K", "2c", 0, 0.5, 0.25], ["Be", "2b", 0, 0, 0.5], ["Sn", "2d", 0, 0.5, 0.75], ["S", "8g", 0.1538, 0.2351, 0.6081]], "relaxed_in": "r²SCAN+rVV10", "starting_structure": "a calculated one from the Alexandria database"}, "values": {"sites": {"Sn": {"isomer_shift_mm_per_s": 1.36, "quadrupole_splitting_mm_per_s": -0.54, "Vzz_1e21_V_per_m2": 6.51, "asymmetry": 0, "Vzz_axis": "along c"}}}, "ground_state": {"method": "r²SCAN+rVV10", "program": "dft", "energy_above_hull_meV_per_atom": 28, "magnetic_order": "none"}, "notes_on_the_results": {"notes": ["By Löwdin's projections, Sn's valence shell holds 1.17 s and 2.03 p electrons, of which the p orbital along the axis of Vzz holds 0.68 electrons, and the two across it 0.67 each on average. These counts move charge from anions to cations, so they compare only between sites with like neighbours, and to about 0.03 electron. In our tests an imbalance of under 0.2 electron followed the gradient poorly. In a few test crystals an s electron was worth about +3.6 mm/s of shift, and a p electron −0.4."]}, "run_times": {"this_property": ["r²SCAN+rVV10 single point with electric field gradients (8 atoms, 192 k-points): 17 s on 4 vCPUs (Intel Xeon).", "r²SCAN+rVV10 single point (8 atoms, 192 k-points): 22 s on 4 vCPUs (Intel Xeon).", "Together these used 2.6 vCPU-minutes."]}}